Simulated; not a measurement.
{"formula": "CeB2C2", "space_group": "P4/mbm", "property": "vacancy", "of": {"defect": "B vacancy", "charge": 0}, "method": {"name": "r²SCAN supercell, relaxed in a fixed cell", "program": "dft", "known_error": "In 25 pure metals the vacancy's energy was 0.3 eV from the measured one on average and up to 1.1 eV off; no alloy or metallic compound was checked, and of magnetic compounds only two oxides, whose O vacancies were 0.3 and 0.9 eV too high."}, "notes": ["It is in an antiferromagnetic supercell of 80 atoms that repeats every 10.7 Å.", "Without a U, a semilocal functional misjudges the 4f shell of Ce. So a vacancy that changes the number of 4f electrons may be 1 eV or more off, and in an oxide one that adds to them is probably too cheap.", "In the compound the chemical potential of B is at most its element's, and wherever it is lower, the vacancy costs less by as much.", "The remaining notes are on the crystal's structure and ground state.", "r²SCAN leaves the 4f electron of trivalent Ce at the Fermi level, which can make an insulator a metal. A partly filled 4f shell has several states in r²SCAN, and a calculation can end in one that is up to 0.1 eV per atom above the lowest.", "r²SCAN can give a metal moments that are too large, or that the real one lacks, and can choose the wrong order."], "caution": "The crystal's structure or ground state is in some doubt; see the notes after the results.", "values": {"formation_energy_with_its_atom_put_in_its_element_eV": 2.76, "the_same_with_no_atom_moved_eV": 4.16, "element_as": "α-rhombohedral B (space group R-3m)", "change_of_net_moment_muB": 0.0}, "structure": {"cell": {"a": 5.375, "c": 3.84}, "sites": [["Ce", "2a", 0, 0, 0], ["B", "4h", 0.1372, 0.6372, 0.5], ["C", "4h", 0.3385, 0.8385, 0.5]], "relaxed_in": "r²SCAN", "starting_structure": "a measured one from the Crystallography Open Database"}, "ground_state": {"method": "r²SCAN", "program": "dft", "energy_above_hull_meV_per_atom": 0, "magnetic_order": "antiferromagnetic", "kind_of_order_is_decided_in_this_method": false}, "notes_on_the_results": {"notes": ["A magnetic order or a slight distortion makes its B atoms unlike, and this is the cheapest that was calculated.", "Relaxing moves the nearest atoms: 3 C by 0.05 to 0.19 Å outwards.", "The vacancy is set against the supercell relaxed without it, which lies 0.05 eV under the undistorted crystal. A learned potential (PET-OMat) gave DFT its first guesses, and found no other low minimum by pushing the atoms around this vacancy. Also relaxed: another B, at the same energy (its largest move is C's 0.19 Å).", "The remaining notes are on the crystal's structure and ground state.", "The magnetic order is undecided, since the lowest states are too close to rank with confidence."]}, "run_times": {"this_property": ["The learned potential PET-OMat, relaxations of a supercell with a vacancy (79 atoms, 2 defect positions): 69 s on 16 vCPUs (AMD EPYC).", "r²SCAN relaxation in a fixed cell, 3 runs (16 k-points, spin-polarised): from 3.6 min (79 atoms, 5 steps) to 3.8 min (79 atoms, 6 steps) on 16 vCPUs (AMD EPYC), summing to 11 min.", "r²SCAN single point, 4 runs (spin-polarised): from 32 s (40 atoms, 32 k-points) to 4.1 min (40 atoms, 360 k-points) on 16 vCPUs (AMD EPYC), summing to 11 min.", "r²SCAN single point, 3 runs (180 k-points, spin-polarised): from 13 min (79 atoms) to 17 min (80 atoms) on 32 vCPUs (AMD EPYC), summing to 44 min.", "Together these used 29 vCPU-hours.", "Its runs, timed or not, include those on the perfect crystal, but not any shared ones behind its element's energy."]}}